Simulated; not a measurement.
{"reaction": "[MoO₃(OH)]⁻ + C₆H₅NO₂ ⇌ [MoO₃(C₆H₄NO₂)(H₂O)]⁻", "what": "Exchange of hydroxide, oxide or water for C₆H₅NO₂, to give Mo(VI) with 1 × picolinate, at a net charge of −1", "ligand": {"name": "picolinate", "as_a_neutral_molecule": "C₆H₅NO₂", "SMILES_without_its_movable_protons,_and_with_its_donors_numbered": "[n:1]1ccccc1C([O-:2])=[O:3]"}, "about": "An equilibrium in water at 25 °C and infinite dilution, of the sort that decides what wet etches, cleans and polishes dissolve and keep in solution. A complex here has one central atom, and is given in its lowest form found, with whatever number of bound waters that has. Ions and ligands are crossed to fill series, so many of these species would really precipitate, polymerise or react further, or form too slowly to be seen, and none of that is considered.", "series": ["Exchange of hydroxide, oxide or water for C₆H₅NO₂, to give M(VI) with 1 × picolinate, at a net charge of −1", "Exchange of hydroxide, oxide or water for L, with a charge of 0, to give Mo(VI) with 1 × L, at a net charge of −1", "Exchange of hydroxide, oxide or water for C₆H₅NO₂, to give Mo(VI) with n × picolinate, at a net charge of −1", "Exchange of hydroxide, oxide or water for C₆H₅NO₂, to give Mo(VI) with 1 × picolinate, at a net charge of q"], "method": {"solvent": "There are two models of the water, both inside a continuum. The fuller one gives each solute 12 explicit outer waters, beyond any that are bound to its centre. The other has no outer waters. The continuum has no hydrogen bonds, and hydrates small or highly charged ions too weakly, so without outer waters a reaction that neutralises charge is often too favourable by many powers of ten.", "structures": "The learned potential OrbMol-v2, with a cheap continuum and corrections from DFT, searched the number of bound waters, the donors, the protons' places, the shape and the conformation. The lowest forms were then relaxed in B3LYP-D4 by PySCF, in C-PCM water with SMD's radii, with def2-SVP on H to F, def2-TZVP on heavier atoms (less the main groups' f functions), and diffuse functions on N, chalcogens and halogens. They were ranked by their free energy in ωB97M-V, the main method, less 8 kJ/mol for each bound water, which is our estimate of its gain from outer waters. The lowest was given outer waters, as were any close second and any likely form with one or two more bound waters, which may last only among outer ones. The lowest of those was then taken, by that method and the potential's vibrations, or by DFT's own where those were in doubt. It's used in every method. The model with no outer waters uses the form from which that cluster was begun, which needn't be its own lowest. Except under its clusters, a species is described below as it is with no outer waters.", "outer_waters": "The learned potential searched about 250 arrangements of the outer waters on that form, and B3LYP-D4 relaxed the whole of the likeliest cluster in which the solute keeps its protons and ligands. Its vibrations are from one-sided differences of DFT's forces, less the potential's estimate of their anharmonic error. A solute X has the chemical potential of X(H₂O)₁₂, less that of (H₂O)₁₂ at a twelfth of the liquid's concentration. One minimum so stands for the liquid's many arrangements. Bound waters may come off as it relaxes, which leaves more than 12 outer ones, and those further ones are subtracted at water's own chemical potential. The solute's conformation isn't searched again among the waters, so it may keep an inner hydrogen bond that they would really open. A free ligand, or an ion with only water's ligands, usually has the mean of two or three independent searches. Any CCSD(T) value with outer waters is ωB97M-V's, plus what CCSD(T) changes in the reaction without them, in which each proton is for this counted as H₃O⁺ less H₂O. There is none if a species has another form among the waters.", "free_energies": "All methods share the terms for nuclear motion: a rigid rotor with B3LYP-D4's unscaled harmonic vibrations, from differences of its forces, with Grimme's free-rotor entropy for modes under about 100 cm⁻¹. Small imaginary wavenumbers, which waters' nearly free turns often give, count as real. The terms include the spin's multiplicity and the symmetry number, which for a complex and its clusters is that of its donors on the nearest ideal polyhedron, halved if it's chiral and its ligand isn't. A linear complex has the whole molecule's, if that is larger. Other forms, conformers and orbital degeneracy aren't counted. Solutes are at 1 mol/L, and water is the pure liquid.", "stand_ins": "So it searched again, with a closed-shell element standing in for the centre, for the forms and outer waters of [MoO₃(OH)]⁻, and for the forms and outer waters of [MoO₃(C₆H₄NO₂)(H₂O)]⁻. DFT relaxed both results with the real element, and the second was taken if it was clearly lower or a new form.", "energies": "Final energies are single points by PySCF, in the def2-TZVPD basis with density fitting, in SMD's continuum of water at 25 °C, with SMD18's radii for Br and I and at least 2 Å for each metal. Elements past Kr have def2's scalar-relativistic core potentials, and there is no other relativity, no spin–orbit coupling and no counterpoise correction. The second continuum is C-PCM, with 1.2 times the van der Waals radii (1.32 Å for H, and at least 2.4 Å for metals) and no surface tensions. The values in a vacuum are on the same structures. There most ions with two or more negative charges don't bind their last electrons, which only the basis holds in. CCSD(T) is a composite estimate of its basis limit in a vacuum, with ωB97M-V's solvation energy added: Hartree–Fock in quadruple zeta, MP2's correlation extrapolated from triple and quadruple zeta (both by PySCF), and Psi4's DLPNO-CCSD(T) less its local MP2 in triple zeta, with its normal cut-offs, but for a tight one on pairs and looser ones on triples. The bases are jun-cc-pV(n+d)Z for H, B to F and Al to Cl, cc-pwCVnZ for the d block, and aug-cc-pwCVnZ less its highest diffuse shell for the heavier p block, with core potentials from Cu on. The d block's outer cores and the heavier p block's d shells are correlated, and other cores are frozen. On 14 small reactions of ours, the local approximation was 0.014 eV (0.6% of their mean size) from canonical CCSD(T) on average, and at most 0.04 eV (3%), and bound every complex a little too weakly. The local approximation can err more for a metal's oxo ions than for other species. On seven such reactions it was within 0.04 eV of canonical CCSD(T) for four, and off by 1.0, 2.2 and 2.3 powers of ten for the rest, the last being for HMnO₄'s pKa with no outer waters, which it puts at −2.0 against the canonical −4.3 (about 50% off).", "water": "With outer waters, a water molecule's chemical potential is the step from (H₂O)₁₂ to (H₂O)₁₃, by the means of about 16 searches of each. Without them, it's that of one molecule in the continuum, at 55.34 mol/L.", "properties": "Charges, spins and Wiberg's bond orders are of ωB97M-V's orbitals in SMD, in intrinsic atomic orbitals that are built on the free atoms' Hartree–Fock orbitals. The frontier levels are that calculation's too, where the lowest empty one is often a diffuse state, and the dipole is about the centre of mass.", "tests": "Of 464 species that were searched again with twice the starts, 13 came out over 14 kJ/mol lower with outer waters, which is 2.5 powers of ten in a constant, and 13 as much higher. The largest fall was 25 kJ/mol. Of 925 searches of outer waters on ions that had several, 1 ended over 25 kJ/mol above their middle one, or the lower of two. Such a stray is left out, but wouldn't be noticed in a complex with a ligand, which nearly always has only one. In 189 reactions with no outer waters, ωB97M-V/def2-QZVPPD was 2.9 kJ/mol from the main method on average (4.2% of their free energies' mean size). In 189 reactions with no outer waters, ωB97M-V by Psi4 was 0.9 kJ/mol from the main method on average (1.3% of their free energies' mean size).", "runs": "The runs below include those on rival forms, whose warnings needn't apply to the forms that are used."}, "results": [{"model": "with 12 outer waters", "equation": "[MoO₃(OH)]⁻ + C₆H₅NO₂ ⇌ [MoO₃(C₆H₄NO₂)(H₂O)]⁻", "known_error": "We found too few measured constants of this sort to check it. As a rough guide, this is the check of our binding constants. Against 553 binding constants that were measured, or follow from measured constants, ωB97M-V's values with 12 outer waters were 2.5 powers of ten off on average (50% of their mean size), with a mean error of +1.8.", "scatter": "Independent searches of one solute's outer waters scatter by about 6 kJ/mol, which here is a standard deviation of about 1.3 in the value.", "log₁₀ K of exchange": {"ωB97M-V": 2.4, "PBE0-D3(BJ)": -1.2, "r²SCAN-D4": -0.3}}, {"model": "with no outer waters", "equation": "[MoO₃(OH)]⁻ + C₆H₅NO₂ ⇌ [MoO₃(C₆H₄NO₂)(H₂O)]⁻", "known_error": "We found too few measured constants of this sort to check it. As a rough guide, this is the check of our binding constants. Against 553 binding constants that were measured, or follow from measured constants, ωB97M-V's values with no outer waters were 9.3 powers of ten off on average (185% of their mean size), with a mean error of +9.3.", "log₁₀ K of exchange": {"ωB97M-V": 1.2, "PBE0-D3(BJ)": -0.1, "r²SCAN-D4": 1.2, "LC-ωPBE-D3(BJ)": 0.7}, "in_another_continuum": {"ωB97M-V in C-PCM": 3.8}}], "free_energy's_parts_kJ_per_mol": {"ωB97M-V energy in a vacuum": -132.0, "ωB97M-V SMD solvation": 78.1, "B3LYP-D4 nuclear motion, with spin and symmetry": 46.9, "total with no outer waters": -7.0, "ωB97M-V change to the model with outer waters": -6.9, "total with 12 outer waters": -14.0}, "species": [{"species": "[MoO₃(OH)]⁻", "spin": "singlet", "coordination_number": 4, "shape": "tetrahedral", "bonds_to_the_centre": [{"donor": "O", "B3LYP-D4_lengths_Å": [1.736, 1.738, 1.738], "ωB97M-V_bond_orders": [1.5, 1.48, 1.48]}, {"donor": "OH", "B3LYP-D4_lengths_Å": [1.916], "ωB97M-V_bond_orders": [0.71]}], "ωB97M-V_charges_e": {"Mo": 1.88, "O, on average": -0.81, "OH": -0.45}, "most_positive_proton": {"on": "O", "ωB97M-V_charge_e": 0.415, "B3LYP-D4_bond_length_Å": 0.972}, "ωB97M-V_levels_eV": {"highest filled": -10.364, "lowest empty": 0.836}, "ωB97M-V_dipole_D": 4.85, "ωB97M-V_SMD_solvation_energy_kJ_per_mol": -283.3, "CCSD_T1_diagnostic": 0.0261, "B3LYP-D4_zero_point_energy_kJ_per_mol": 55.8, "symmetry_number": 3, "searched": {"relaxations by the learned potential": 528, "constitutions ranked by DFT": 25, "forms that DFT began to relax": 13}, "its_clusters_with_outer_waters": [{"hydrogen_bonds_given_to_the_outer_waters": 1, "hydrogen_bonds_taken_from_them": 7, "ωB97M-V_charge_on_them_e": -0.24, "B3LYP-D4_bonds_to_the_centre_Å": {"O": [1.742, 1.743, 1.754], "OH": [1.863]}, "ωB97M-V_chemical_potential_less_that_with_no_outer_waters_kJ_per_mol": 3.2}, {"hydrogen_bonds_given_to_the_outer_waters": 1, "hydrogen_bonds_taken_from_them": 6, "ωB97M-V_charge_on_them_e": -0.2, "B3LYP-D4_bonds_to_the_centre_Å": {"O": [1.74, 1.747, 1.747], "OH": [1.873]}, "ωB97M-V_chemical_potential_less_that_with_no_outer_waters_kJ_per_mol": 5.3}, {"hydrogen_bonds_given_to_the_outer_waters": 1, "hydrogen_bonds_taken_from_them": 6, "ωB97M-V_charge_on_them_e": -0.19, "B3LYP-D4_bonds_to_the_centre_Å": {"O": [1.739, 1.747, 1.748], "OH": [1.872]}, "ωB97M-V_chemical_potential_less_that_with_no_outer_waters_kJ_per_mol": 5.3}]}, {"species": "C₆H₅NO₂", "spin": "singlet", "the_ligands'_movable_protons_are_on": {"ring N": 1}, "most_positive_proton": {"on": "N", "ωB97M-V_charge_e": 0.381, "B3LYP-D4_bond_length_Å": 1.028}, "ωB97M-V_most_negative_donor's_charge_e": -0.73, "ωB97M-V_levels_eV": {"highest filled": -10.221, "lowest empty": -0.222}, "ωB97M-V_dipole_D": 16.2, "ωB97M-V_SMD_solvation_energy_kJ_per_mol": -129.1, "CCSD_T1_diagnostic": 0.0158, "B3LYP-D4_zero_point_energy_kJ_per_mol": 273.9, "symmetry_number": 1, "searched": {"relaxations by the learned potential": 352, "constitutions ranked by DFT": 4, "forms that DFT began to relax": 4}, "its_clusters_with_outer_waters": [{"hydrogen_bonds_given_to_the_outer_waters": 1, "hydrogen_bonds_taken_from_them": 3, "ωB97M-V_charge_on_them_e": -0.12, "ωB97M-V_chemical_potential_less_that_with_no_outer_waters_kJ_per_mol": 2.3}, {"hydrogen_bonds_given_to_the_outer_waters": 1, "hydrogen_bonds_taken_from_them": 4, "ωB97M-V_charge_on_them_e": -0.17, "ωB97M-V_chemical_potential_less_that_with_no_outer_waters_kJ_per_mol": 5.0}, {"hydrogen_bonds_given_to_the_outer_waters": 1, "hydrogen_bonds_taken_from_them": 3, "ωB97M-V_charge_on_them_e": -0.11, "ωB97M-V_chemical_potential_less_that_with_no_outer_waters_kJ_per_mol": -0.5}]}, {"species": "[MoO₃(C₆H₄NO₂)(H₂O)]⁻", "spin": "singlet", "coordination_number": 6, "shape": "distorted octahedral", "opposite_each_other": ["H₂O and O", "O and ring N of C₆H₄NO₂"], "bonds_to_the_centre": [{"donor": "carboxyl O of C₆H₄NO₂", "B3LYP-D4_lengths_Å": [2.164], "ωB97M-V_bond_orders": [0.32]}, {"donor": "ring N of C₆H₄NO₂", "B3LYP-D4_lengths_Å": [2.34], "ωB97M-V_bond_orders": [0.24]}, {"donor": "O", "B3LYP-D4_lengths_Å": [1.735, 1.742, 1.745], "ωB97M-V_bond_orders": [1.55, 1.49, 1.49]}, {"donor": "H₂O", "B3LYP-D4_lengths_Å": [2.455], "ωB97M-V_bond_orders": [0.14]}], "ωB97M-V_charges_e": {"Mo": 1.78, "C₆H₄NO₂": -0.55, "O, on average": -0.78, "H₂O": 0.1}, "most_positive_proton": {"on": "O", "ωB97M-V_charge_e": 0.427, "B3LYP-D4_bond_length_Å": 0.971}, "ωB97M-V_levels_eV": {"highest filled": -10.007, "lowest empty": 0.048}, "ωB97M-V_dipole_D": 15.59, "ωB97M-V_SMD_solvation_energy_kJ_per_mol": -334.4, "CCSD_T1_diagnostic": 0.0215, "B3LYP-D4_zero_point_energy_kJ_per_mol": 333.3, "symmetry_number": 0.5, "searched": {"relaxations by the learned potential": 440, "constitutions ranked by DFT": 52, "forms that DFT began to relax": 18}, "other_forms": [{"form": "[MoO₃(C₆H₄NO₂)]⁻", "spin": "singlet", "shape": "trigonal bipyramidal", "donors": {"ring N of C₆H₄NO₂": 1, "carboxyl O of C₆H₄NO₂": 1, "O": 3}, "free_energy_above_it_with_no_outer_waters_kJ_per_mol": {"ωB97M-V": -3.8, "PBE0-D3(BJ)": -10.0, "r²SCAN-D4": -2.9, "LC-ωPBE-D3(BJ)": -7.1}}], "B3LYP-D4_harmonic_wavenumbers_cm⁻¹": "52 59 96 114 129 149 152 180 190 205 246 254 287 329 335 360 425 433 440 461 539 549 655 710 718 778 831 840 848 864 931 934 1010 1045 1050 1065 1108 1151 1200 1293 1339 1392 1472 1505 1572 1631 1652 1672 3207 3217 3227 3232 3754 3833", "B3LYP-D4_atoms_Å": "Mo 0.000 0.000 0.000; N -0.226 -0.855 2.166; C -0.562 -0.120 3.232; C -0.730 -0.693 4.494; C -0.539 -2.068 4.642; C -0.187 -2.828 3.525; C -0.042 -2.179 2.302; C 0.333 -2.891 1.027; O 0.421 -2.123 -0.003; O 0.530 -4.110 1.011; H -0.693 0.951 3.066; H -1.005 -0.063 5.340; H -0.662 -2.543 5.618; H -0.025 -3.904 3.590; O 0.174 1.562 0.751; O 2.287 -0.278 0.847; O -1.701 -0.181 -0.287; O 0.745 0.136 -1.572; H 2.771 0.562 0.803; H 2.806 -0.896 0.307", "forms_compared_with_outer_waters": {"about": "Each is from its own search, and as DFT left it. Their free energies are by ωB97M-V and the learned potential's vibrations, and are unsure by about 10 kJ/mol. ", "forms": [{"form": "[MoO₃(C₆H₄NO₂)(H₂O)]⁻", "spin": "singlet", "shape": "octahedral", "donors": {"ring N of C₆H₄NO₂": 1, "carboxyl O of C₆H₄NO₂": 1, "O": 3, "H₂O": 1}, "free_energy_kJ_per_mol": 0}, {"form": "[MoO₃(C₆H₄NO₂)]⁻", "spin": "singlet", "shape": "trigonal bipyramidal", "donors": {"ring N of C₆H₄NO₂": 1, "carboxyl O of C₆H₄NO₂": 1, "O": 3}, "free_energy_kJ_per_mol": 8}]}, "its_clusters_with_outer_waters": [{"hydrogen_bonds_given_to_the_outer_waters": 2, "hydrogen_bonds_taken_from_them": 6, "ωB97M-V_charge_on_them_e": -0.24, "B3LYP-D4_bonds_to_the_centre_Å": {"carboxyl O of C₆H₄NO₂": [2.167], "ring N of C₆H₄NO₂": [2.328], "O": [1.734, 1.743, 1.757], "H₂O": [2.335]}, "ωB97M-V_chemical_potential_less_that_with_no_outer_waters_kJ_per_mol": -0.1}], "the_first_cluster's_B3LYP-D4_atoms_Å": "Mo 0.000 0.000 0.000; N 0.019 -0.842 2.171; C -0.347 -0.143 3.249; C -0.397 -0.726 4.517; C -0.055 -2.071 4.657; C 0.335 -2.793 3.526; C 0.359 -2.136 2.300; C 0.770 -2.806 1.017; O 0.742 -2.036 -0.013; O 1.103 -3.997 0.997; H -0.605 0.904 3.090; H -0.702 -0.124 5.374; H -0.087 -2.554 5.636; H 0.617 -3.844 3.584; O -0.149 1.603 0.704; O 2.224 0.136 0.698; O -1.636 -0.550 -0.166; O 0.582 0.235 -1.626; H 2.622 1.005 0.454; H 2.803 -0.516 0.230; O 3.436 2.340 -0.444; H 4.350 2.596 -0.252; H 3.462 1.792 -1.273; O 3.090 0.686 -2.555; H 3.012 1.236 -3.372; H 2.156 0.517 -2.275; O 2.593 2.385 -4.663; H 1.834 2.830 -4.206; H 3.266 3.076 -4.764; O -1.183 -2.333 -3.712; H -0.303 -2.595 -3.345; H -1.254 -2.817 -4.548; O 1.028 3.678 -0.673; H 0.526 2.992 -0.174; H 1.956 3.361 -0.602; O -2.517 2.475 1.725; H -3.092 2.601 0.954; H -1.659 2.155 1.351; O -3.671 0.612 3.384; H -3.111 0.559 4.173; H -3.234 1.291 2.811; O 0.454 3.432 -3.323; H 0.172 4.310 -3.621; H 0.647 3.536 -2.354; O 1.563 -5.428 -1.330; H 0.817 -6.041 -1.418; H 1.388 -4.933 -0.493; O -3.282 -1.683 1.819; H -2.706 -1.331 1.109; H -3.422 -0.908 2.409; O 3.913 -1.375 -0.858; H 3.814 -0.732 -1.593; H 4.832 -1.278 -0.565; O 1.259 -2.950 -2.594; H 1.365 -3.897 -2.355; H 1.131 -2.533 -1.714"}], "run_times": ["a search by a learned potential (OrbMol-v2, with a cheap continuum), with single points by B3LYP-D4 in C-PCM water in PySCF, 3 runs (3 to 15 atoms): 18 to 163 s each on 8 vCPUs (AMD EPYC).", "relaxation of the likeliest forms by B3LYP-D4 in C-PCM water, in PySCF, 7 runs (3 to 14 atoms): 17 to 194 s each on 4 vCPUs (AMD EPYC).", "a search by a learned potential (OrbMol-v2, with a cheap continuum), with single points and forces by B3LYP-D4 in C-PCM water in PySCF, 2 runs (14 to 15 atoms): 166 to 185 s each on 8 vCPUs (AMD EPYC).", "a search by a learned potential (OrbMol-v2, with a cheap continuum and a closed-shell stand-in for the centre), with single points by B3LYP-D4 in C-PCM water in PySCF (15 atoms): 79 s on 8 vCPUs (AMD EPYC).", "a search by a learned potential (OrbMol-v2, with a cheap continuum and a closed-shell stand-in for the centre), with single points and forces by B3LYP-D4 in C-PCM water in PySCF (15 atoms): 181 s on 8 vCPUs (AMD EPYC).", "vibrations by B3LYP-D4 in C-PCM water, in PySCF, 3 runs (3 to 14 atoms): 5 to 304 s each on 4 vCPUs (AMD EPYC, Intel Xeon).", "def2-TZVPD single points in PySCF, in four functionals in SMD water, and in ωB97M-V also in C-PCM and a vacuum, 7 runs (3 to 20 atoms): 11 to 1,353 s each on 4 vCPUs (AMD EPYC).", "a search for forms with more bound waters by a learned potential (OrbMol-v2, with a cheap continuum), with single points by B3LYP-D4 in C-PCM water in PySCF, 2 runs (12 to 23 atoms): 43 to 101 s each on 8 vCPUs (AMD EPYC, Intel Xeon).", "a search of outer waters by a learned potential (OrbMol-v2, with a cheap continuum), 8 runs (42 to 56 atoms): 614 to 1,208 s each on 32 vCPUs (AMD EPYC, Intel Xeon).", "relaxation with outer waters by B3LYP-D4 in C-PCM water, in PySCF, 13 runs (42 to 56 atoms): 428 to 1,834 s each on 16 vCPUs (AMD EPYC, Intel Xeon).", "a search of outer waters by a learned potential (OrbMol-v2, with a cheap continuum), with a closed-shell stand-in for the centre, 5 runs (42 to 56 atoms): 408 to 1,766 s each on 32 vCPUs (AMD EPYC, Intel Xeon).", "vibrations with outer waters by B3LYP-D4 in C-PCM water, in PySCF, 12 runs (42 to 56 atoms): 1,155 to 3,529 s each on 32 vCPUs (AMD EPYC, Intel Xeon).", "def2-TZVPD single points in PySCF, in three functionals in SMD water, 6 runs (42 to 50 atoms): 581 to 937 s each on 16 vCPUs (AMD EPYC, Intel Xeon).", "a search by a learned potential (OrbMol-v2, with a cheap continuum), with single points and forces by B3LYP-D4 in C-PCM water in PySCF (26 atoms): 812 s on 16 vCPUs (Intel Xeon).", "relaxation of the likeliest forms by B3LYP-D4 in C-PCM water, in PySCF, 2 runs (20 atoms): 603 to 663 s each on 8 vCPUs (AMD EPYC).", "a search by a learned potential (OrbMol-v2, with a cheap continuum and a closed-shell stand-in for the centre), with single points and forces by B3LYP-D4 in C-PCM water in PySCF (26 atoms): 1,124 s on 16 vCPUs (AMD EPYC).", "vibrations by B3LYP-D4 in C-PCM water, in PySCF, 2 runs (17 to 20 atoms): 463 to 504 s each on 16 vCPUs (AMD EPYC).", "def2-TZVPD single points in PySCF, in three functionals in SMD water, 2 runs (53 to 56 atoms): 891 to 1,022 s each on 32 vCPUs (AMD EPYC)."]}